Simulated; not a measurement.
{"material": "amorphous Ti₀.₉Si₀.₁O₂ on monolayer WSe₂", "family": "amorphous insulators on monolayer channels", "design": {"channel": "WSe2", "host": "Ti", "guest": "Si", "share": 0.1, "nitrogen": 0}, "what": "one periodic stack of amorphous Ti₀.₉Si₀.₁O₂ and monolayer WSe₂, with two interfaces", "formula": "Ti37W12H8O86Se24Si4", "method": "A stack is periodic, with one perfect trigonal prismatic sheet of 12 formula units between the two faces of a film of the insulator. The film was melted and quenched alone by the learned potential PET-MAD, with every mass set to 25 u, and four hydrogens on each face, which extra anions balance (two H₂O in an oxide). Restraints kept it within 21 Å, the anions apart, and each hydrogen on an anion near its face. That potential, with D3's dispersion, laid the sheet on the film and set the stack's height. Then r²SCAN+rVV10 relaxed its atoms for up to about eight steps at Γ, and r²SCAN at one other k-point lined up the sheet and the film's middle by the potentials at their atoms. The insulator's edges are medians over 6 cells of the glass alone, which PET-MAD quenched and r²SCAN relaxed. They are from PBE0 with 1/ε∞ of exact exchange, in one snapshot of PET-MAD's zero-point and 300 K vibrations. The sheet is cut from the 2H crystal, as r²SCAN+rVV10 relaxes that. Its edges are the free sheet's in HSE06, each moved as spin–orbit coupling moves r²SCAN's. The code is our DFT code, but for the crystal, the spin–orbit shifts and the glass's ε∞, which are VASP's.", "check_against_measurements": {"summary": "This method failed its check, against 20 barriers for holes by photoemission on MoS₂ and WS₂ of one or more layers. A change of insulator was 1.31 eV off (root mean square), where 0.5 was allowed and predicting no change gives 1.28. The values were 1.0 eV off, and the worst, one each of TiO₂ and ZnO, 2.5 eV. Three changes of channel on silica were 0.95 eV off, against 0.57. Six conduction edges by internal photoemission were from 0.4 eV too low to 1.4 eV too high. These figures are from before hydrogen was tethered to the anions in the melt. The channel's gap, which the barrier for electrons subtracts, is unchecked, as are the density, the permittivity and the bonds.", "properties": {}}, "caveats": ["The barriers rest on the dipoles of the film's faces, which the potential and the assumed amount of hydrogen set, and the standard errors leave that out. The potential feels no long-range field, and nothing keeps a film unpolarised. So a stack's barriers are for the film's middle, between faces whose own can differ by 2 eV. An insulator that is grown on a sheet may meet it quite differently, and its screening of the sheet's gap isn't included.", "A stack has a gap if r²SCAN gives it over 0.3 eV at its one k-point. The others are averaged in, and the mean is unsound if they are the majority.", "By our own rule, a cell is partly crystallised if its cations' strongest Bragg peak is over half a perfect crystal's. Glassy ones have 0.15 to 0.4 of it, and some lie between.", "The hybrid's gaps of these glasses can miss those of real films by about 2 eV either way. Silica's is 9.9 eV against a measured 8.9 (Afanas'ev and Stesmans, 2000).", "The quick quench leaves defects in some films, such as molecules of water, or silicon with under four anions."], "this_stack": {"electron_barrier_ev": -0.297, "hole_barrier_ev": 3.534, "r2scan_gap_at_one_k_point_ev": 0.978}, "mean_of_all_stacks": {"electron_barrier_ev": -0.277, "hole_barrier_ev": 3.514, "percent_with_a_gap": 93.75}, "partly_crystallised": false, "strongest_bragg_peak_of_the_cations": 0.221, "closest_pair_across_without_hydrogen": {"atoms": "Se–O", "angstrom": 2.89}, "hydrogens_on_no_anion": 0, "oxygens_with_two_or_more_hydrogens": 0, "silicons_with_under_four_anions": 0, "quench_ps": 14.4, "structure_from_learned_potential": {"lattice_angstrom": [[11.424, 0.0, 0.0], [-5.712, 9.894, 0.0], [0.0, 0.0, 25.261]], "sites_fractional": [["W", 0.1598, 0.6916, 0.0673], ["Se", 0.8276, 0.3591, 0.0001], ["Se", 0.828, 0.3597, 0.1324], ["W", 0.3281, 0.0278, 0.0668], ["Se", 0.9946, 0.6923, 0.0007], ["Se", 0.993, 0.6928, 0.132], ["W", 0.1615, 0.1952, 0.0652], ["Se", 0.827, 0.8593, 0.0001], ["Se", 0.8282, 0.8607, 0.1317], ["W", 0.3282, 0.526, 0.0668], ["Se", 0.9938, 0.1935, 0.9997], ["Se", 0.9949, 0.1929, 0.1321], ["W", 0.4944, 0.8591, 0.0671], ["Se", 0.1619, 0.5268, 0.001], ["Se", 0.1609, 0.5253, 0.1328], ["W", 0.4951, 0.3601, 0.0663], ["Se", 0.1619, 0.0266, 0.0001], ["Se", 0.1607, 0.0299, 0.1303], ["W", 0.6607, 0.6924, 0.0665], ["Se", 0.3297, 0.3615, 1.0], ["Se", 0.3277, 0.359, 0.1323], ["W", 0.828, 0.0269, 0.0661], ["Se", 0.4943, 0.6928, 0.0011], ["Se", 0.4945, 0.6926, 0.1329], ["W", 0.6616, 0.1933, 0.0665], ["Se", 0.326, 0.8588, 0.0026], ["Se", 0.3271, 0.86, 0.1326], ["W", 0.8271, 0.5253, 0.0663], ["Se", 0.4948, 0.1926, 0.0006], ["Se", 0.4951, 0.1939, 0.1324], ["W", 0.994, 0.8599, 0.0659], ["Se", 0.6613, 0.5264, 0.0002], ["Se", 0.6615, 0.5263, 0.1325], ["W", 0.9943, 0.3593, 0.0664], ["Se", 0.6601, 0.0254, 0.0009], ["Se", 0.6616, 0.0265, 0.1324], ["Si", 0.1399, 0.7122, 0.4466], ["O", 0.6781, 0.9199, 0.8222], ["Ti", 0.9259, 0.4361, 0.5305], ["Ti", 0.3178, 0.0012, 0.5021], ["Ti", 0.4985, 0.8287, 0.8362], ["O", 0.7311, 0.5533, 0.6928], ["O", 0.2552, 0.1771, 0.4945], ["O", 0.7409, 0.368, 0.5182], ["O", 0.5342, 0.548, 0.4119], ["O", 0.4461, 0.6445, 0.8475], ["O", 0.851, 0.7606, 0.2481], ["O", 0.8974, 0.9008, 0.6507], ["Ti", 0.9086, 0.7418, 0.4972], ["O", 0.6361, 0.7526, 0.3307], ["O", 0.0065, 0.0524, 0.5635], ["O", 0.7252, 0.9074, 0.4283], ["O", 0.4539, 0.8446, 0.9044], ["O", 0.8839, 0.7294, 0.5711], ["Ti", 0.4514, 0.5316, 0.6076], ["O", 0.6319, 0.8686, 0.6808], ["O", 0.6304, 0.5224, 0.3105], ["Si", 0.0947, 0.6649, 0.3274], ["O", 0.1088, 0.5387, 0.5603], ["O", 0.7831, 0.2573, 0.6828], ["O", 0.0073, 0.6548, 0.4868], ["O", 0.3807, 0.628, 0.3716], ["Ti", 0.7857, 0.8663, 0.3685], ["O", 0.5092, 0.7517, 0.7568], ["O", 0.3515, 0.377, 0.5684], ["O", 0.1033, 0.166, 0.4124], ["Ti", 0.3375, 0.9716, 0.6153], ["Si", 0.3461, 0.3388, 0.507], ["Ti", 0.1393, 0.699, 0.6715], ["O", 0.2976, 0.4256, 0.4729], ["O", 0.3865, 0.638, 0.5812], ["Ti", 0.9699, 0.1093, 0.6786], ["O", 0.0544, 0.2989, 0.6679], ["O", 0.6226, 0.1951, 0.6022], ["O", 0.1596, 0.5819, 0.3011], ["O", 0.0799, 0.6423, 0.3908], ["O", 0.3941, 0.1061, 0.671], ["O", 0.193, 0.8264, 0.3204], ["O", 0.7005, 0.0627, 0.512], ["O", 0.8853, 0.2242, 0.3816], ["O", 0.1159, 0.9258, 0.5292], ["Ti", 0.2085, 0.4711, 0.6967], ["O", 0.1631, 0.9581, 0.6369], ["Ti", 0.6669, 0.4527, 0.7624], ["O", 0.0572, 0.5102, 0.6862], ["O", 0.0734, 0.304, 0.2981], ["Ti", 0.726, 0.8548, 0.6263], ["O", 0.1553, 0.4351, 0.3949], ["Ti", 0.8514, 0.1071, 0.5523], ["O", 0.7497, 0.1614, 0.2775], ["O", 0.3791, 0.1097, 0.5666], ["O", 0.9707, 0.3871, 0.4712], ["Ti", 0.5062, 0.5636, 0.3375], ["O", 0.9811, 0.7024, 0.6728], ["O", 0.4936, 0.1366, 0.4784], ["O", 0.8672, 0.0632, 0.735], ["O", 0.7339, 0.8808, 0.5501], ["O", 0.618, 0.3202, 0.8183], ["Ti", 0.4291, 0.8442, 0.7096], ["Ti", 0.0194, 0.2866, 0.4294], ["O", 0.7422, 0.6154, 0.4748], ["O", 0.8692, 0.4809, 0.6094], ["O", 0.6071, 0.4269, 0.5952], ["O", 0.4245, 0.0597, 0.265], ["Ti", 0.2407, 0.2057, 0.3639], ["Ti", 0.5825, 0.1497, 0.6741], ["O", 0.7821, 0.7889, 0.7516], ["Ti", 0.5262, 0.1611, 0.7855], ["O", 0.4763, 0.9489, 0.6445], ["Ti", 0.0652, 0.0641, 0.4891], ["O", 0.5916, 0.2816, 0.7241], ["Ti", 0.8965, 0.1789, 0.3142], ["O", 0.4824, 0.7314, 0.4795], ["O", 0.2533, 0.4675, 0.7639], ["O", 0.9454, 0.8956, 0.4608], ["O", 0.6386, 0.6641, 0.6183], ["O", 0.1306, 0.1176, 0.7014], ["O", 0.8608, 0.7562, 0.364], ["O", 0.3333, 0.0984, 0.7783], ["O", 0.3733, 0.1842, 0.3925], ["O", 0.2343, 0.6545, 0.4717], ["O", 0.3602, 0.8236, 0.7893], ["O", 0.2113, 0.7653, 0.6071], ["Si", 0.613, 0.4893, 0.4466], ["O", 0.3552, 0.8872, 0.5371], ["Ti", 0.6431, 0.888, 0.4906], ["O", 0.9731, 0.1627, 0.4908], ["Ti", 0.8984, 0.7256, 0.7344], ["Ti", 0.5345, 0.2077, 0.4115], ["Ti", 0.581, 0.2757, 0.5526], ["O", 0.387, 0.5612, 0.2773], ["O", 0.8283, 0.0665, 0.6243], ["O", 0.0644, 0.8803, 0.7492], ["Ti", 0.812, 0.6497, 0.3066], ["O", 0.505, 0.3856, 0.4921], ["Ti", 0.3506, 0.5908, 0.4396], ["O", 0.5409, 0.0565, 0.8417], ["Ti", 0.2145, 0.4657, 0.3245], ["Ti", 0.7641, 0.5625, 0.6226], ["O", 0.54, 0.4994, 0.7765], ["Ti", 0.9197, 0.362, 0.6449], ["Ti", 0.2684, 0.6834, 0.5522], ["O", 0.6492, 0.3918, 0.4121], ["O", 0.5241, 0.8849, 0.2913], ["O", 0.5705, 0.1101, 0.3649], ["O", 0.5544, 0.0406, 0.7367], ["Ti", 0.2062, 0.015, 0.7117], ["O", 0.19, 0.085, 0.3104], ["Ti", 0.7148, 0.8968, 0.7525], ["O", 0.9069, 0.2882, 0.5726], ["O", 0.8695, 0.009, 0.3235], ["O", 0.2264, 0.8758, 0.4462], ["O", 0.2637, 0.8608, 0.7049], ["Ti", 0.0217, 0.9104, 0.5929], ["O", 0.8403, 0.5872, 0.7815], ["O", 0.332, 0.3799, 0.3402], ["O", 0.3608, 0.4771, 0.6684], ["Ti", 0.2424, 0.9741, 0.2805], ["O", 0.3015, 0.6685, 0.6885], ["O", 0.9437, 0.6055, 0.3024], ["O", 0.1314, 0.8952, 0.2249], ["Ti", 0.5691, 0.0577, 0.2968], ["Ti", 0.4351, 0.5764, 0.7834], ["H", 0.0336, 0.8508, 0.2305], ["H", 0.5668, 0.8368, 0.3076], ["H", 0.8151, 0.821, 0.2469], ["H", 0.4033, 0.6506, 0.2683], ["H", 0.2892, 0.1217, 0.8053], ["H", 0.4634, 0.9322, 0.9103], ["H", 0.6227, 0.1079, 0.8619], ["H", 0.2983, 0.8556, 0.7967]]}, "structure_after_r2scan": {"lattice_angstrom": [[11.424, 0.0, 0.0], [-5.712, 9.894, 0.0], [0.0, 0.0, 25.261]], "sites_fractional": [["W", 0.1341, 0.721, 0.0679], ["Se", 0.8003, 0.3879, 0.0019], ["Se", 0.8004, 0.3881, 0.1344], ["W", 0.3006, 0.0555, 0.0682], ["Se", 0.9671, 0.7212, 0.0018], ["Se", 0.9672, 0.7203, 0.1334], ["W", 0.1337, 0.2227, 0.0674], ["Se", 0.7998, 0.8875, 0.0024], ["Se", 0.8016, 0.8892, 0.1344], ["W", 0.3005, 0.5545, 0.0686], ["Se", 0.9663, 0.2218, 0.0017], ["Se", 0.9675, 0.222, 0.1342], ["W", 0.4679, 0.8874, 0.068], ["Se", 0.1346, 0.5546, 0.002], ["Se", 0.1335, 0.5549, 0.1346], ["W", 0.4672, 0.3883, 0.0683], ["Se", 0.134, 0.0551, 0.0017], ["Se", 0.1339, 0.0578, 0.1332], ["W", 0.6341, 0.7208, 0.069], ["Se", 0.3014, 0.3894, 0.0018], ["Se", 0.2999, 0.3873, 0.1344], ["W", 0.8006, 0.0552, 0.0681], ["Se", 0.4681, 0.7195, 0.003], ["Se", 0.4671, 0.7213, 0.135], ["W", 0.6338, 0.2215, 0.0682], ["Se", 0.3008, 0.8888, 0.0024], ["Se", 0.3016, 0.888, 0.1337], ["W", 0.8001, 0.5542, 0.0679], ["Se", 0.4674, 0.222, 0.0021], ["Se", 0.4671, 0.2217, 0.1344], ["W", 0.9677, 0.8884, 0.068], ["Se", 0.6337, 0.5551, 0.0022], ["Se", 0.634, 0.5538, 0.1348], ["W", 0.9671, 0.3884, 0.0681], ["Se", 0.6339, 0.0549, 0.002], ["Se", 0.6336, 0.0546, 0.1343], ["Si", 0.1484, 0.7068, 0.4453], ["O", 0.678, 0.9084, 0.8207], ["Ti", 0.9356, 0.4275, 0.5304], ["Ti", 0.3286, 0.9929, 0.5014], ["Ti", 0.4981, 0.8153, 0.8368], ["O", 0.7381, 0.5429, 0.6918], ["O", 0.265, 0.1715, 0.4968], ["O", 0.7522, 0.3575, 0.5172], ["O", 0.5393, 0.5407, 0.411], ["O", 0.4516, 0.6332, 0.846], ["O", 0.8573, 0.7601, 0.2483], ["O", 0.9079, 0.8936, 0.6507], ["Ti", 0.9143, 0.7315, 0.4966], ["O", 0.6382, 0.7451, 0.3285], ["O", 0.0145, 0.0431, 0.5628], ["O", 0.7351, 0.8948, 0.4289], ["O", 0.4359, 0.8268, 0.9011], ["O", 0.8936, 0.7221, 0.5702], ["Ti", 0.4608, 0.5292, 0.6081], ["O", 0.6399, 0.8598, 0.6799], ["O", 0.6384, 0.5164, 0.3101], ["Si", 0.103, 0.6622, 0.3255], ["O", 0.1199, 0.5326, 0.5604], ["O", 0.7923, 0.2501, 0.6845], ["O", 0.0162, 0.6484, 0.4858], ["O", 0.3885, 0.622, 0.3704], ["Ti", 0.7876, 0.8576, 0.3655], ["O", 0.5137, 0.7391, 0.7544], ["O", 0.3648, 0.3752, 0.5686], ["O", 0.1137, 0.1593, 0.4144], ["Ti", 0.3466, 0.9667, 0.616], ["Si", 0.3562, 0.3341, 0.5073], ["Ti", 0.146, 0.6906, 0.669], ["O", 0.3031, 0.4166, 0.473], ["O", 0.3986, 0.6368, 0.5822], ["Ti", 0.9769, 0.0985, 0.6786], ["O", 0.0611, 0.2897, 0.6676], ["O", 0.6335, 0.1843, 0.6024], ["O", 0.1678, 0.5773, 0.3007], ["O", 0.0887, 0.6399, 0.3891], ["O", 0.4016, 0.0974, 0.6721], ["O", 0.2012, 0.8231, 0.3171], ["O", 0.7061, 0.0516, 0.5117], ["O", 0.8924, 0.2135, 0.383], ["O", 0.1338, 0.9211, 0.5313], ["Ti", 0.214, 0.4606, 0.6958], ["O", 0.1727, 0.9523, 0.6376], ["Ti", 0.6752, 0.444, 0.7618], ["O", 0.0655, 0.5024, 0.6852], ["O", 0.0804, 0.2973, 0.2983], ["Ti", 0.737, 0.8479, 0.626], ["O", 0.1655, 0.4298, 0.3945], ["Ti", 0.8574, 0.0967, 0.5512], ["O", 0.7575, 0.1614, 0.2795], ["O", 0.392, 0.1032, 0.5668], ["O", 0.9844, 0.3812, 0.4715], ["Ti", 0.5123, 0.5547, 0.3358], ["O", 0.9877, 0.6943, 0.6711], ["O", 0.5052, 0.1308, 0.479], ["O", 0.8724, 0.0532, 0.7343], ["O", 0.7435, 0.8718, 0.549], ["O", 0.632, 0.3129, 0.8165], ["Ti", 0.4339, 0.8322, 0.7088], ["Ti", 0.03, 0.2801, 0.4289], ["O", 0.7469, 0.6085, 0.4743], ["O", 0.8811, 0.4729, 0.6086], ["O", 0.6214, 0.4162, 0.594], ["O", 0.4331, 0.0634, 0.2654], ["Ti", 0.2504, 0.2004, 0.365], ["Ti", 0.5939, 0.1426, 0.6751], ["O", 0.787, 0.7784, 0.7509], ["Ti", 0.5359, 0.1525, 0.7853], ["O", 0.4836, 0.9402, 0.6442], ["Ti", 0.0759, 0.0602, 0.4889], ["O", 0.5972, 0.2738, 0.7226], ["Ti", 0.9028, 0.1734, 0.3143], ["O", 0.4878, 0.7204, 0.4799], ["O", 0.2581, 0.4605, 0.7629], ["O", 0.9597, 0.8886, 0.4626], ["O", 0.6489, 0.6551, 0.6177], ["O", 0.1381, 0.1096, 0.7019], ["O", 0.8663, 0.7521, 0.3632], ["O", 0.3414, 0.0874, 0.7785], ["O", 0.3828, 0.1806, 0.3948], ["O", 0.2422, 0.6486, 0.4702], ["O", 0.3647, 0.8109, 0.7874], ["O", 0.2201, 0.7614, 0.6049], ["Si", 0.6193, 0.4827, 0.4454], ["O", 0.3677, 0.8791, 0.5345], ["Ti", 0.6492, 0.8761, 0.4901], ["O", 0.9786, 0.1534, 0.4906], ["Ti", 0.9068, 0.7186, 0.7336], ["Ti", 0.5455, 0.2034, 0.4122], ["Ti", 0.5918, 0.2641, 0.5523], ["O", 0.3912, 0.5492, 0.2759], ["O", 0.8362, 0.0567, 0.6238], ["O", 0.0732, 0.8707, 0.7487], ["Ti", 0.819, 0.6463, 0.3049], ["O", 0.5137, 0.379, 0.4912], ["Ti", 0.3567, 0.5815, 0.4379], ["O", 0.5426, 0.0469, 0.8417], ["Ti", 0.2209, 0.4595, 0.3229], ["Ti", 0.7734, 0.5546, 0.6221], ["O", 0.5485, 0.4907, 0.7755], ["Ti", 0.9273, 0.3527, 0.6447], ["Ti", 0.2785, 0.6779, 0.5509], ["O", 0.6596, 0.3881, 0.411], ["O", 0.5285, 0.8838, 0.2914], ["O", 0.5772, 0.1036, 0.3657], ["O", 0.5641, 0.0326, 0.7365], ["Ti", 0.2159, 0.009, 0.7121], ["O", 0.1956, 0.0798, 0.3125], ["Ti", 0.7197, 0.887, 0.7523], ["O", 0.9168, 0.2795, 0.5722], ["O", 0.8744, 0.0031, 0.3223], ["O", 0.2342, 0.8709, 0.4455], ["O", 0.2699, 0.8506, 0.7035], ["Ti", 0.0336, 0.9031, 0.5918], ["O", 0.8496, 0.5804, 0.78], ["O", 0.34, 0.3742, 0.3405], ["O", 0.3699, 0.4713, 0.6689], ["Ti", 0.2499, 0.9737, 0.2788], ["O", 0.3088, 0.6607, 0.6857], ["O", 0.9514, 0.6032, 0.3013], ["O", 0.1368, 0.9052, 0.2238], ["Ti", 0.575, 0.0568, 0.2962], ["Ti", 0.441, 0.5661, 0.7821], ["H", 0.0387, 0.8589, 0.2299], ["H", 0.568, 0.832, 0.3069], ["H", 0.8097, 0.807, 0.2386], ["H", 0.4083, 0.6364, 0.2631], ["H", 0.2916, 0.0855, 0.8097], ["H", 0.4397, 0.9074, 0.9148], ["H", 0.6094, 0.0957, 0.8687], ["H", 0.3037, 0.8438, 0.7955]]}, "definitions": "The barrier for holes is the channel's valence edge less the insulator's, and that for electrons is the insulator's conduction edge less the channel's. By our own rule, the glass's valence edge passes over one filled level for every 20 anions, which in oxides usually puts it 0.2 to 0.7 eV under the highest, and with nitrogen can put it further. Its conduction edge passes over up to as many empty levels that are spread over fewer than ten atoms.", "run_times": ["r²SCAN and HSE06 on the channel in our DFT code, 2 runs (3 to 12 atoms): 24 to 45 s each on 16 vCPUs (AMD EPYC, Intel Xeon).", "melt, quench and vibrations of the glass with PET-MAD, 6 runs (108 atoms): 3,238 to 3,544 s each on 4 vCPUs (AMD EPYC).", "r²SCAN relaxation of the glass in our DFT code, 6 runs (108 atoms): 211 to 749 s each on 16 vCPUs (AMD EPYC, Intel Xeon).", "levels of the glass in our DFT code, once with HSE06 and twice with dielectric-dependent PBE0, 6 runs (108 atoms): 334 to 877 s each on 16 vCPUs (AMD EPYC, Intel Xeon).", "melt and quench of the film with PET-MAD, 16 runs (135 atoms): 866 to 2,298 s each on 4 vCPUs (AMD EPYC, Intel Xeon).", "relaxation of the sheet on the film with PET-MAD and D3, 16 runs (171 atoms): 312 to 675 s each on 4 vCPUs (AMD EPYC, Intel Xeon).", "r²SCAN+rVV10 relaxation of the stack in our DFT code, 16 runs (171 atoms): 94 to 310 s each on 16 vCPUs (AMD EPYC, Intel Xeon)."]}